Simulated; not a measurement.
{"formula": "C16H6CoN10", "space_group": "P2_1/c", "property": "magnetic ground state among collinear orders", "method": {"name": "r²SCAN+rVV10", "program": "dft", "known_error": "On insulators without a U in our tests, it told rightly whether a magnet has a net moment or is an antiferromagnet in 124 of 135, missed measured ordered moments by 0.4 μB on average, and gave an order to 9 of 22 that really have none. Its competing phases and elements may have used any of our builds. Put on one zero, their energies agreed within 0.13 meV per atom in nine of ten, but about one magnetic run in fifty ended in another state."}, "notes": ["The moments are spins alone, and a site's is that within a sphere whose radius is about 0.4 of its atom's shortest bond.", "Without a U, the gap in r²SCAN+rVV10 of a compound with moments on an open d shell can be several times too narrow."], "caution": "Some of these results are doubtful; see the notes after them.", "structure": {"cell": {"a": 7.39, "b": 11.33, "c": 10.795, "beta": 115.68}, "sites": [["Co", "2a", 0, 0, 0], ["C", "4e", 0.0431, 0.2356, 0.4142], ["C", "4e", 0.0889, 0.1191, 0.4008], ["C", "4e", 0.1071, 0.0311, 0.512], ["C", "4e", 0.1324, 0.0852, 0.2939], ["C", "4e", 0.1888, 0.0899, 0.6464], ["C", "4e", 0.2454, 0.5637, 1.0186], ["C", "4e", 0.347, 0.6065, 0.4289], ["C", "4e", 0.4673, 0.6656, 0.3731], ["N", "4e", 0.0077, 0.1673, 0.9307], ["N", "4e", 0.1658, 0.0552, 0.2025], ["N", "4e", 0.2553, 0.1409, 0.749], ["N", "4e", 0.2505, 0.5582, 0.4727], ["N", "4e", 0.3552, 0.637, 1.0217], ["H", "4e", 0.3772, 0.7312, 0.2973], ["H", "4e", 0.4096, 0.2102, 0.0433], ["H", "4e", 0.4711, 0.1021, 0.1744]], "relaxed_in": "r²SCAN+rVV10", "starting_structure": "a measured one from the Crystallography Open Database"}, "values": {"magnetic_order": "antiferromagnetic", "kind_of_order_is_decided_in_this_method": true, "net_moment_μB_per_formula_unit": 0.0, "site_moments_μB": {"Co": [2.56, -2.56]}, "list_of_orders": [{"order": "spins opposed in all of the Co–Co pairs at 7.39 Å and all at 7.82 Å", "energy_meV_per_magnetic_atom": -2.4}, {"order": "the ground state's order (spins opposed in none of the Co–Co pairs at 7.39 Å and all at 7.82 Å)", "energy_meV_per_magnetic_atom": -2.3}, {"order": "spins opposed in none of the Co–Co pairs at 7.39 Å and half at 7.82 Å", "energy_meV_per_magnetic_atom": -1.3}, {"order": "spins opposed in all of the Co–Co pairs at 7.39 Å and half at 7.82 Å", "energy_meV_per_magnetic_atom": -1.3}, {"order": "parallel spins", "energy_meV_per_magnetic_atom": 0}]}, "ground_state": {"method": "r²SCAN+rVV10", "program": "dft", "energy_above_hull_meV_per_atom": 440}, "notes_on_the_results": {"notes": ["By their coarse meshes of k-points, the list's energies can be several meV off.", "Its volume ends 12% smaller than in the measured structure from which it began. The calculation leaves out thermal and zero-point expansion.", "Spins are parallel out to 7.39 Å, and opposed in all of the Co–Co pairs at 7.82 Å and in all at 9.02 Å. The spins form alternating (010) layers, 5.7 Å apart. With its spins parallel, the net moment is 3.00 μB per formula unit, which counts the spin outside the spheres too.", "This is the lowest state found from 12 collinear starts. The list's distances and energies, per Co, are from rougher runs with fewer k-points, on the structure relaxed from parallel spins. With the two compared states relaxed and with the full k-points, this state lies 2.4 meV per Co below parallel spins. The list leaves out further states, from 0.0 up."]}}